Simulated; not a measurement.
{"formula": "K2U(BO3)2", "space_group": "R-3m", "property": "orbital make-up of the electronic states", "method": {"name": "r²SCAN+U (U = 1 eV on uranium), with Löwdin's projections of the states", "program": "dft", "known_error": "We haven't tested it with a U on an f shell, and without a U another choice of orbitals often changes a share by 10 to 60% of itself, and typically moves a centre by 0.1 eV, or by 0.3 for an early metal's d and 0.7 for a metal's p."}, "notes": ["The DFT code projects the states on free atoms' orbitals, made orthogonal by Löwdin's method, and our own script averages over energy, so counts and shares are approximate.", "A shell's centre is the mean energy of the middle 80% of its filled states, over all its element's atoms, and its marks are the means around their 10% and 90% points. Its count includes its share of the bonds, so a formally empty shell has one too.", "What a shell has below the lowest energy that is counted, as in the 2s bands of N, O and F, is left out, so its count can be short.", "Energies are from the valence-band top, and states are counted down to −12 eV, or −17 for K 3p. A shell may have gaps between its marks, so its centre is a mean and needn't be a level. Weight in a distant band can pull a mark far out, and the centre too.", "The U lowers the filled states of the shell that it acts on and raises the empty ones, so these figures depend on its size.", "In reality the 5f states of U are much changed by spin–orbit coupling and by correlation, which are left out, so their figures are only a rough guide.", "The shares of the highest filled and the lowest empty state are means over any states that are degenerate with them. Those within 0.3 eV can differ, since a flatter band nearby can outweigh that state.", "The rest of the states lies in shells that aren't named, such as most elements' outer s, or in no orbital, as between the atoms. Most metals' empty p shells aren't projected on, so their neighbours' counts and shares take in part of that weight.", "The d shell of U is wide enough to take in part of the neighbours' states, so its weight in the filled states can be too high.", "The remaining notes are on the crystal's structure and ground state.", "The ground state's moments on uranium are the spins alone, without the orbital moments that spin–orbit coupling brings. The real moments on uranium, and their order, may be quite different, or they may vanish.", "In our tests on UO₂, CeO₂ and CeF₃, the gap in r²SCAN+U was about 1 to 3 eV too narrow (against the measured gaps in Chen and Kaltsoyannis, J. Phys. Chem. C 126, 11426, 2022; Lukens et al., Chemical Science, 2023; and Itoh et al., Journal of Luminescence, 2009).", "r²SCAN+U can choose the wrong magnetic order, or give one to a crystal that really has none."], "caution": "The crystal's structure or ground state is in some doubt; see the notes after the results.", "structure": {"cell": {"a": 5.481, "c": 18.057}, "sites": [["K", "6c", 0, 0, 0.2085], ["U", "3a", 0, 0, 0], ["B", "6c", 0, 0, 0.4094], ["O", "18h", 0.1452, 0.8548, 0.5906]], "relaxed_in": "r²SCAN+U (U = 1 eV on uranium)", "starting_structure": "a calculated one from the Alexandria database"}, "values": {"filled_shells": {"K 3p": {"electrons_per_atom": 6.0, "centre_eV": -14.02, "lower_mark_eV": -14.2, "upper_mark_eV": -13.8}, "U 6d": {"electrons_per_atom": 1.5, "centre_eV": -5.46, "lower_mark_eV": -8.0, "upper_mark_eV": -3.5}, "U 5f": {"electrons_per_atom": 2.7, "centre_eV": -1.19, "lower_mark_eV": -5.0, "upper_mark_eV": -0.1}, "B 2p": {"electrons_per_atom": 1.0, "centre_eV": -6.2, "lower_mark_eV": -7.2, "upper_mark_eV": -5.2}, "O 2p": {"electrons_per_atom": 4.9, "centre_eV": -4.58, "lower_mark_eV": -7.4, "upper_mark_eV": -2.7}}, "shares_within_0.3_eV_of_the_valence_band_top_percent": {"U 5f": 90, "O 2p": 8, "the rest": 1}, "shares_within_0.3_eV_of_the_conduction_band_bottom_percent": {"U 5f": 86, "B 2p": 5, "O 2p": 5, "the rest": 3}, "shares_of_the_highest_filled_state_percent": {"U 5f": 86, "O 2p": 12, "the rest": 1}, "shares_of_the_lowest_empty_state_percent": {"U 5f": 86, "B 2p": 10, "O 2p": 2, "the rest": 3}, "other_spins_edge_below_the_valence_band_top_eV": 1.98, "other_spins_edge_above_the_conduction_band_bottom_eV": 0.87, "top_and_bottom_have_opposite_spins": false}, "ground_state": {"method": "r²SCAN+U", "program": "dft", "energy_above_hull_meV_per_atom": 19, "magnetic_order": "ferromagnetic", "kind_of_order_is_decided_in_this_method": false}, "notes_on_the_results": {"notes": ["The highest energy at which K 3p holds most of the states is −13.77 eV, and the next band begins 5.20 eV above that.", "The remaining notes are on the crystal's structure and ground state.", "The magnetic order is undecided, since the lowest states are too close to rank with confidence.", "The gap depends on the order: in r²SCAN+U and on the same k-points, another state, with opposed spins and no net moment, has a gap that is 0.23 eV wider.", "An order of the f orbitals strains the crystal by up to 0.4% and shifts atoms by up to 0.03 Å, which is averaged out in the structure that is given.", "The electrons with a U may settle in several states, and this is the lowest that a search found in this cell."]}, "run_times": {"this_property": ["r²SCAN+U single point with density of states (11 atoms, 6×6×6 k-mesh, 12×12×12 k-mesh for the density of states, spin-polarised): 57 s on 16 vCPUs (Intel Xeon)."]}}